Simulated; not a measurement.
{"formula": "Cr2CoNi6", "space_group": "Fmmm", "property": "electric field gradients and quadrupole couplings", "method": {"name": "r²SCAN", "program": "our DFT code", "known_error": "In our tests on 74 crystals, none a known magnet or with a U, 83 quadrupole couplings lay typically 10% from the measured ones, but small ones can be far off, and in four salts with nearly degenerate d orbitals Fe's Mössbauer splittings were mostly 1.6 to 3 times too large."}, "notes": ["The gradients are for atoms at rest. Vzz is the tensor's principal value of largest size. A coupling is the size of eQVzz/h, for the isotope's tabulated quadrupole moment Q (Stone, IAEA, INDC(NDS)-0833, 2021). A site's number counts its element's sites in the structure's order.", "The remaining notes are on the crystal's structure and ground state.", "r²SCAN puts the magnetic metals Cr, Fe and Co too low in energy beside many of their compounds, so one that has been made can seem unstable, most of all where that element is among its competing phases.", "r²SCAN can give a metal moments that are too large, or that the real one lacks, and can choose the wrong order."], "caution": "Some of these results are doubtful; see the notes after them.", "structure": {"cell": {"a": 3.491, "b": 10.65, "c": 10.657}, "sites": [["Cr", "8h", 0, 0.3327, 0], ["Co", "4a", 0, 0, 0], ["Ni", "8i", 0, 0, 0.3328], ["Ni", "16m", 0, 0.1654, 0.169]], "relaxed_in": "r²SCAN", "starting_structure": "a calculated one from the Alexandria database"}, "values": {"sites": {"Cr": {"Vzz_1e21_V_per_m2": -0.44, "asymmetry": 0.79, "isotope": "53Cr", "quadrupole_coupling_size_MHz": 1.6, "highest_NQR_line_MHz": 0.876}, "Co": {"Vzz_1e21_V_per_m2": 3.23, "asymmetry": 0.44, "Vzz_axis": "along a", "isotope": "59Co", "quadrupole_coupling_size_MHz": 32.8, "highest_NQR_line_MHz": 6.89}, "Ni1": {"Vzz_1e21_V_per_m2": 0.52, "asymmetry": 0.97, "isotope": "61Ni", "quadrupole_coupling_size_MHz": 2.03, "highest_NQR_line_MHz": 1.16}, "Ni2": {"Vzz_1e21_V_per_m2": 1.26, "asymmetry": 0.31, "isotope": "61Ni", "quadrupole_coupling_size_MHz": 4.92, "highest_NQR_line_MHz": 2.5}}}, "ground_state": {"method": "r²SCAN", "program": "our DFT code", "energy_above_hull_meV_per_atom": 74, "magnetic_order": "ferrimagnetic"}, "notes_on_the_results": {"notes": ["By Löwdin's projections, Co's d orbitals hold 7.73 electrons, and dxy + dx²−y² − (dxz + dyz)/2 − dz² is +0.08, with z along the axis of Vzz. These counts move charge from anions to cations, so they compare only between sites with like neighbours, and to about 0.03 electron. A positive imbalance makes Vzz more positive, but uneven p orbitals, which aren't counted, often outweigh it.", "The gradient at Ni1 and Ni2 is less sure than the known error says. In our repeats of gradients over 0.3 × 10²¹ V/m² that passed our other checks, our DFT code's and VASP's sizes differed by over a quarter at 17 of 48 sites of Ni and 12 of 44 of Ir, against 4% of all others.", "At Cr, Ni1 and Ni2, a coarser mesh of k-points may change the gradient by up to a quarter, or by 0.04 × 10²¹ V/m² where it is small.", "The gradients are those of the magnetic state, whose order, uneven filling of the orbitals or slight distortion can give a site a gradient or an asymmetry that the structure's symmetry forbids. Where it makes a site's atoms differ, the largest is given. Vzz runs from −0.44 to −0.38 at Cr and from −0.78 to +1.26 at Ni2. An NQR line leaves out the hyperfine field of that order, which would split it.", "Where the asymmetry is near 1, Vzz's sign and axis say little.", "The remaining notes are on the crystal's structure and ground state.", "In its magnetic order, a distortion shifts atoms by up to 0.03 Å, which is averaged out in the structure that is given."]}, "run_times": {"this_property": ["Our DFT code, r²SCAN single point with electric field gradients, 2 runs (9 atoms, spin-polarised): 2.9 min (2,187 k-points) and 6.6 min (3,993 k-points) on 16 vCPUs (AMD EPYC).", "Our DFT code, r²SCAN single point (9 atoms, 1,280 k-points, spin-polarised): 2.6 min on 16 vCPUs (AMD EPYC).", "Together these used 3.2 vCPU-hours."]}}